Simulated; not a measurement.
{"formula": "TiAl28", "space_group": "I-43m", "property": "orbital make-up of the electronic states", "method": {"name": "r²SCAN, with Löwdin's projections of the states", "program": "our DFT code", "known_error": "In our tests on 61 crystals, our DFT code and VASP agreed within 0.05 eV on a centre and 1 point on a share nine times in ten, but another choice of orbitals often changes a share by 10 to 60% of itself, and typically moves a centre by 0.1 eV, or by 0.3 for an early metal's d and 0.7 for a metal's p."}, "notes": ["Our DFT code projects the states on free atoms' orbitals, made orthogonal by Löwdin's method, and our own script averages over energy, so counts and shares are approximate.", "A shell's centre is the mean energy of the middle 80% of its filled states, over all its element's atoms, and its marks are the means around their 10% and 90% points. Its count includes its share of the bonds, so a formally empty shell has one too.", "Energies are from the Fermi level, and states are counted down to −17 eV. A shell may have gaps between its marks, so its centre is a mean and needn't be a level. Weight in a distant band can pull a mark far out, and the centre too.", "Densities of states are of both spins, and are converged to about 5%, except beside narrow peaks and in dips. Those at the Fermi level are averaged over about 0.1 eV, so beside a steep edge they take in its tail.", "The rest of the states lies in shells that aren't named, such as most elements' outer s, or in no orbital, as between the atoms. Most metals' empty p shells aren't projected on, so their neighbours' counts and shares take in part of that weight."], "values": {"filled_shells": {"Ti 3d": {"electrons_per_atom": 3.0, "centre_eV": -1.6, "lower_mark_eV": -4.6, "upper_mark_eV": -0.2}, "Al 3p": {"electrons_per_atom": 2.1, "centre_eV": -4.41, "lower_mark_eV": -8.9, "upper_mark_eV": -0.8}}, "states_at_the_fermi_level_per_eV_per_atom": 0.49, "mean_states_per_eV_per_atom_in_ranges_from_the_fermi_level": {"−1.5 to 0 eV": 0.4, "−0.3 to 0 eV": 0.43, "0 to 0.3 eV": 0.47, "0 to 1.5 eV": 0.45}, "shares_at_the_fermi_level_percent": {"Al 3p": 57, "Ti 3d": 14, "the rest": 29}, "states_at_the_fermi_level_per_eV_per_atom_of_its_element": {"Ti 3d": 2.02, "Al 3p": 0.29}}, "structure": {"cell": {"a": 9.804}, "sites": [["Ti", "2a", 0, 0, 0], ["Al", "8c", 0.1718, 0.1718, 0.1718], ["Al", "24g", 0.0931, 0.0931, 0.7165], ["Al", "24g", 0.1389, 0.1389, 0.4514]], "relaxed_in": "r²SCAN", "starting_structure": "a calculated one from the Open Quantum Materials Database"}, "ground_state": {"method": "r²SCAN", "program": "our DFT code", "energy_above_hull_meV_per_atom": 90, "magnetic_order": "none"}, "notes_on_the_results": {"notes": ["Within 1.5 eV of the Fermi level the density of states, per eV and atom and averaged over about 0.1 eV, is highest (0.50) at +0.10 eV. Within 1.5 eV of the Fermi level it is lowest (0.29) at the lower end of that range."]}, "run_times": {"this_property": ["Our DFT code, r²SCAN single point with density of states (29 atoms, 5×5×5 k-mesh, 10×10×10 k-mesh for the density of states): 17 s on 16 vCPUs (AMD EPYC)."]}}